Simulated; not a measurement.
{"formula": "TlBeScS3", "space_group": "Cmcm", "property": "electric field gradients and quadrupole couplings", "method": {"name": "r²SCAN", "program": "dft", "known_error": "In our tests on 74 crystals, 83 quadrupole couplings of various elements lay typically 10% from the measured ones, and within 25% four times in five, though small ones can be far off."}, "notes": ["The gradients are for atoms at rest. Vzz is the tensor's principal value of largest size. A coupling is the size of eQVzz/h, for the isotope's tabulated quadrupole moment Q (Stone, IAEA, INDC(NDS)-0833, 2021). A site's number counts its element's sites in the structure's order.", "Spin–orbit coupling is left out, which can move the gradients at and beside Tl. In our tests it moved some heavy elements' by next to nothing, and Bi's in Bi₂Se₃ by over half.", "We haven't compared a gradient at Tl with measurement, so the known error doesn't cover it.", "The remaining notes are on the crystal's structure and ground state.", "The gap in r²SCAN is typically 20 to 30% too narrow, by our tests."], "caution": "Some of these results are doubtful; see the notes after them.", "structure": {"cell": {"a": 3.669, "b": 14.32, "c": 9.867}, "sites": [["Tl", "4c", 0, 0.2538, 0.25], ["Be", "4c", 0, 0.5367, 0.25], ["Sc", "4a", 0, 0, 0], ["S", "4c", 0, 0.9482, 0.25], ["S", "8f", 0, 0.3848, 0.5713]], "relaxed_in": "r²SCAN", "starting_structure": "a calculated one from the Open Quantum Materials Database"}, "values": {"sites": {"Tl": {"Vzz_1e21_V_per_m2": -4.18, "asymmetry": 0.8}, "Be": {"Vzz_1e21_V_per_m2": -0.27, "asymmetry": 0.46, "isotope": "9Be", "quadrupole_coupling_size_MHz": 0.348, "highest_NQR_line_MHz": 0.18}, "Sc": {"Vzz_1e21_V_per_m2": 1.94, "asymmetry": 0.19, "Vzz_axis": "at 84° to its shortest bond (to S)", "isotope": "45Sc", "quadrupole_coupling_size_MHz": 10.3, "highest_NQR_line_MHz": 2.21}, "S1": {"Vzz_1e21_V_per_m2": 4.1, "asymmetry": 0.2, "isotope": "33S", "quadrupole_coupling_size_MHz": 6.88, "highest_NQR_line_MHz": 3.46}, "S2": {"Vzz_1e21_V_per_m2": 2.65, "asymmetry": 0.68, "isotope": "33S", "quadrupole_coupling_size_MHz": 4.45, "highest_NQR_line_MHz": 2.39}}}, "ground_state": {"method": "r²SCAN", "program": "dft", "energy_above_hull_meV_per_atom": 37, "magnetic_order": "none"}, "notes_on_the_results": {"notes": ["Where the asymmetry is near 1, Vzz's sign and axis say little."]}, "run_times": {"this_property": ["r²SCAN single point with electric field gradients (12 atoms, 144 k-points): 19 s on 4 vCPUs (Intel Xeon)."]}}